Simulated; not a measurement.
{"formula": "Ti6Pt5Zn", "space_group": "C2/m", "property": "orbital make-up of the electronic states", "method": {"name": "r²SCAN, with Löwdin's projections of the states", "program": "our DFT code", "known_error": "In our tests on 61 crystals, our DFT code and VASP agreed within 0.05 eV on a centre and 1 point on a share nine times in ten, but another choice of orbitals often changes a share by 10 to 60% of itself, and typically moves a centre by 0.1 eV, or by 0.3 for an early metal's d and 0.7 for a metal's p."}, "notes": ["Our DFT code projects the states on free atoms' orbitals, made orthogonal by Löwdin's method, and our own script averages over energy, so counts and shares are approximate.", "A shell's centre is the mean energy of the middle 80% of its filled states, over all its element's atoms, and its marks are the means around their 10% and 90% points. Its count includes its share of the bonds, so a formally empty shell has one too.", "In our tests against measurement (in arXiv:1505.05245 and arXiv:2007.11150), r²SCAN put the d states of Zn and Cd 1.6 to 3.2 eV too high.", "Energies are from the Fermi level, and states are counted down to −12 eV, or −17 for Ti 3d and Zn 3d. A shell may have gaps between its marks, so its centre is a mean and needn't be a level. Weight in a distant band can pull a mark far out, and the centre too.", "Densities of states are of both spins, and are converged to about 5%, except beside narrow peaks and in dips. Those at the Fermi level are averaged over about 0.1 eV, so beside a steep edge they take in its tail.", "The rest of the states lies in shells that aren't named, such as most elements' outer s, or in no orbital, as between the atoms. Most metals' empty p shells aren't projected on, so their neighbours' counts and shares take in part of that weight.", "These states are calculated without spin–orbit coupling, which would split Pt 5d.", "The remaining notes are on the crystal's structure and ground state.", "r²SCAN can give a metal moments that are too large, or that the real one lacks, and can choose the wrong order."], "values": {"filled_shells": {"Ti 3d": {"electrons_per_atom": 2.9, "centre_eV": -2.0, "lower_mark_eV": -5.3, "upper_mark_eV": -0.3}, "Pt 5d": {"electrons_per_atom": 8.9, "centre_eV": -4.16, "lower_mark_eV": -5.7, "upper_mark_eV": -2.3}, "Zn 3d": {"electrons_per_atom": 9.9, "centre_eV": -7.38, "lower_mark_eV": -7.5, "upper_mark_eV": -7.0}}, "states_at_the_fermi_level_per_eV_per_atom": 0.65, "mean_states_per_eV_per_atom_in_ranges_from_the_fermi_level": {"−1.5 to 0 eV": 0.78, "−0.3 to 0 eV": 0.74, "0 to 0.3 eV": 0.62, "0 to 1.5 eV": 0.95}, "shares_at_the_fermi_level_percent": {"Ti 3d": 70, "Pt 5d": 15, "the rest": 14}, "states_at_the_fermi_level_per_eV_per_atom_of_its_element": {"Ti 3d": 0.91, "Pt 5d": 0.24, "Zn 3d": 0.027}}, "structure": {"cell": {"a": 13.692, "b": 5.615, "c": 4.798, "beta": 91.35}, "sites": [["Ti", "4g", 0, 0.2482, 0], ["Ti", "8j", 0.1687, 0.2493, 0.6664], ["Pt", "2c", 0, 0, 0.5], ["Pt", "4i", 0.1648, 0, 0.168], ["Pt", "4i", 0.3364, 0, 0.8371], ["Zn", "2d", 0, 0.5, 0.5]], "relaxed_in": "r²SCAN", "starting_structure": "a calculated one from the Alexandria database"}, "ground_state": {"method": "r²SCAN", "program": "our DFT code", "energy_above_hull_meV_per_atom": 36, "magnetic_order": "antiferromagnetic"}, "notes_on_the_results": {"notes": ["Within 1.5 eV of the Fermi level the density of states, per eV and atom and averaged over about 0.1 eV, is highest (1.30) at +1.15 eV. Within 1.5 eV of the Fermi level it is lowest (0.59) at the lower end of that range."]}, "run_times": {"this_property": ["Our DFT code, r²SCAN single point with density of states (24 atoms, 8×8×8 k-mesh, 14×14×14 k-mesh for the density of states, spin-polarised): 12 min on 16 vCPUs (AMD EPYC)."]}}